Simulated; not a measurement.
{"formula": "ZnSiO3", "space_group": "C2/c", "property": "refractive index and optical absorption", "method": {"name": "r²SCAN by independent particles, moved to HSE06's gap, without excitons, local fields, phonons or spin–orbit coupling", "program": "dft", "known_error": "In our tests on 54 crystals with direct gaps over 1.2 eV, it missed the refractive index measured below the gap by 3% on average, while Abbe numbers were about a quarter too high, and absorption near the edge was often only half the measured."}, "notes": ["The remaining notes are on the crystal's structure and ground state.", "The measured crystal that matches it was made under high pressure, and may be only metastable at normal pressure.", "The gap in r²SCAN is typically 20 to 30% too narrow, by our tests."], "values": {"refractive_index_at_long_wavelengths": 1.69, "electronic_permittivity": 2.86, "refractive_index_at_589_nm": 1.71, "refractive_index_at_589_nm_by_polarisation": {"at 4° from a": 1.69, "along b": 1.7, "nearly perpendicular to the ab plane": 1.73}, "birefringence_at_long_wavelengths": 0.041, "birefringence_at_589_nm": 0.043, "abbe_number": 67, "onset_of_direct_absorption_at_1_per_μm_eV": 6.12, "onset_above_band_gap_eV": 0.57, "onset_of_direct_absorption_at_10_per_μm_eV": 7.24, "direct_absorption_at_589_nm_per_μm": 0, "efficiency_of_an_ideal_solar_cell_0.5_μm_thick_by_direct_absorption_percent": 0.0}, "measured": ["Measured on ZnSiO3 (amorphous): refractive index 1.65 (at 589 nm)."], "structure": {"cell": {"a": 9.8, "b": 9.204, "c": 5.294, "beta": 111.73}, "sites": [["Zn", "4e", 0, 0.109, 0.25], ["Zn", "4e", 0, 0.7661, 0.25], ["Si", "8f", 0.1976, 0.4154, 0.2334], ["O", "8f", 0.1207, 0.2606, 0.1253], ["O", "8f", 0.1231, 0.0865, 0.644], ["O", "8f", 0.1448, 0.4735, 0.4737]], "relaxed_in": "r²SCAN", "starting_structure": "a calculated one from the Materials Project"}, "ground_state": {"method": "r²SCAN", "program": "dft", "energy_above_hull_meV_per_atom": 28, "magnetic_order": "none"}, "notes_on_the_results": {"notes": ["Every transition is moved up by 1.36 eV, which makes the least direct gap 5.70 eV, as in HSE06. The band gap in HSE06 is 5.55 eV, and without phonons nothing is absorbed between the two.", "The transition across r²SCAN's least direct gap, at Γ, is forbidden or nearly so: its Kane energy 2|p|²/m is under 0.01 eV. The first transition at that point whose mean Kane energy is 1 eV or more lies 0.66 eV higher.", "Direct absorption that is under 1 per μm, but can still matter in a thick piece, begins at the least direct gap of 5.70 eV.", "Some polarisation reaches 1 per μm at 6.04 eV, and at 6.35 eV all of them do, a spread of 0.31 eV. The first polarisation lies at 26° from c and the last at 45° from a, 87° apart.", "Up to 13 eV, the mean ε₂, smoothed, has a peak of 3.3 at 11.1 eV.", "The onsets share the error of HSE06's gap. In our tests on crystals other than halides to which it gave 4 to 6 eV, HSE06 missed 14 measured band gaps by 0.4 eV on average, nearly always too narrow, and 28 edges of absorption by as much, either way.", "The remaining notes are on the crystal's structure and ground state.", "The crystal's relaxation began in space group P2_1/c with 40 atoms in the primitive cell, and ended within 0.03 Å of the higher symmetry of space group C2/c."]}, "run_times": {"this_property": ["HSE06 single point with band energies (20 atoms, 24 k-points, bands at 1 k-point): 16 s on 16 vCPUs (AMD EPYC).", "r²SCAN single point with independent-particle optics, 2 runs (20 atoms, 75 k-points): 15 s (1 k-point for the optics, 32 empty bands) and 4.9 min (52 empty bands) on 4 vCPUs (AMD EPYC).", "Together these used 25 vCPU-minutes."]}}